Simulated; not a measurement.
{"formula": "Ba3CaSi2", "space_group": "Ibam", "property": "point defect", "of": {"defect": "Li on Ca's site"}, "method": {"name": "r²SCAN supercell at one k-point, searched from several starting structures in PBEsol, corrected for its size, and set against HSE06's band edges", "program": "VASP 6.6.1, with our DFT code for the band edges and the permittivity, and pydefect 0.10.1 for the correction", "known_error": "Twenty-four acceptors' levels were 0.26 eV from measured ones on average, and mostly too deep; formation energies were 0.5 eV off for Schottky and Frenkel pairs, nearly all in halides, and a like calculation of neutral oxygen vacancies was 0.8 eV off."}, "notes": ["Charges from +3 to −1 were calculated, in a supercell of 48 atoms whose images lie 10.6 Å apart. There, at one mean-value k-point, away from Γ, VASP relaxed 18 defect structures with PBEsol, and then, with r²SCAN, the best at each charge that the defect held. A relaxation stops, often at its first step in the second functional, once it is predicted to gain under 4 meV more in the first or 8 meV in the second, and that gain is counted. One that runs out of steps may have up to 50 meV left. The size correction (after Kumagai and Oba) uses a static permittivity of 21 to 63 by axis, from our DFT code's perturbation theory with r²SCAN. That functional gives this crystal a direct gap of only 0.15 eV, so the permittivity is a rough one, from a coarse k-mesh that avoids the points of high symmetry.", "Only the nearest neighbours are listed, so longer bonds may be left out."], "caution": "Some of these results are doubtful; see the notes after them.", "structure": {"cell": {"a": 7.693, "b": 16.066, "c": 7.276}, "sites": [["Ba", "4a", 0, 0, 0.25], ["Ba", "8j", 0.204, 0.313, 0], ["Ca", "4b", 0.5, 0, 0.25], ["Si", "8j", 0.2225, 0.6131, 0]], "relaxed_in": "r²SCAN", "starting_structure": "a calculated one from the Alexandria database"}, "values": {"host_band_gap_eV": 0.34, "stable_charges": [0, -1], "transition_levels": [{"charges": "0/-1", "above_valence_band_eV": 0.0, "below_conduction_band_eV": 0.34, "kind": "shallow acceptor"}], "formation_energy_with_fermi_level_at_valence_band_top_eV": {"0": 0.58, "-1": 0.59}, "formation_energy_with_fermi_level_in_mid_gap_eV": 0.42, "growth_for_these_energies": {"favours_the_defect": "most", "chemical_potentials_from_elements_at_0_K_eV": {"Li": -0.14, "Ca": -0.52}, "in_equilibrium_with": ["the phases into which the crystal would decompose, in its place", "solid Ba₂Si from the Materials Project", "solid BaCaSi from the Materials Project", "solid LiBa₂Si₃ from the Materials Project", "solid Li₂BaSi from the Materials Project"]}}, "ground_state": {"method": "r²SCAN", "program": "our DFT code", "energy_above_hull_meV_per_atom": 44, "magnetic_order": "none"}, "notes_on_the_results": {"notes": ["Aligned by the mean electrostatic potential, HSE06's valence-band top lies 0.18 eV below r²SCAN's, and its conduction-band bottom 0.03 eV above r²SCAN's, whose gap is 0.13 eV with the supercell's settings. Unless it is said below, a deep level stays put while those edges move, so its depth changes by that edge's shift.", "The level (0/−1) is shallow: no deeper state of its hole was found by a search that began in PBEsol, and a hydrogen-like model with a calculated band mass of 0.37 free-electron masses binds it by under 0.01 eV.", "At a charge of −1, it has 4 Si at 3.07 to 3.12 Å, 2 Ca at 3.56 Å and 4 Ba at 3.71 to 3.74 Å, where Ca had 4 Si at 3.09 Å, 2 Ca at 3.64 Å and 4 Ba at 3.85 Å.", "These energies put the crystal 44 meV per atom above its competing phases of other formulas, so it is taken as level with them, which narrows the chemical potentials' range or fixes them.", "With the Fermi level at the valence-band top, the formation energy is 2.75 eV at a charge of +3, 2.10 eV at +2 and 1.56 eV at +1. By these runs those charges are never stable, and in a larger cell the defect may not keep them.", "The remaining notes are on the crystal's structure and ground state.", "In r²SCAN, a gap as narrow as this crystal's is often half the real one, or less."]}, "run_times": {"this_property": ["Our DFT code, r²SCAN single point, 2 runs (12 atoms): 5 s (24 k-points) and 9 s (96 k-points) on 4 vCPUs (AMD EPYC).", "Our DFT code, HSE06 single point with band energies, 3 runs (12 atoms, 32 k-points): from 2.4 min to 3.3 min (both of those: bands at 4 k-points) on 16 vCPUs, summing to 8.3 min.", "Our DFT code, r²SCAN single point with band energies (12 atoms, 48 k-points, bands at 4 k-points): 17 s on 4 vCPUs (Intel Xeon).", "Our DFT code, r²SCAN DFPT permittivity and Born charges with their ground state (12 atoms, 16 k-points): 2.3 min on 16 vCPUs (AMD EPYC).", "Our DFT code, r²SCAN DFPT Γ-point phonons with their ground state (12 atoms, 16 k-points): 9.3 min on 16 vCPUs (Intel Xeon).", "pydefect, finite-size charge corrections, 20 runs: 2 to 3 s each on 4 vCPUs (AMD EPYC), summing to 49 s.", "Its runs, timed or not, include those on the perfect crystal, and any on an element, but not those behind its hull of competing phases."]}}